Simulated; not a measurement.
{"material": "ScAg2In", "space_group": "Fm-3m (225)", "method": "Plane-wave PAW DFT in our DFT code, on a perfect, fully ordered crystal, which may really be disordered, or stable only at another pressure or temperature. The main method, r²SCAN, relaxed it at 0 K within its space group, and searched its primitive cell for a lower electronic or magnetic state. Its Fermi surface is in r²SCAN, PBEsol, LAK (the meta-GGA of Lebeda, Aschebrock and Kümmel), HSE06 and r²SCAN with spin–orbit coupling, all from that structure and any moments, with no further search. Spin–orbit coupling is left out unless it's named. The interpolated bands were cut into sheets at a row of energies, for a thermal mean at 295 K, and Chambers's formula was summed over the electrons' semiclassical orbits on them, without magnetic breakdown. Except in any section on phonons, the scattering isn't calculated. Every state is assumed to have either the same mean free path λ or the same relaxation time, whose size then cancels from the weak-field Hall coefficient.", "definitions": "The Hall tensor R is that of E = (R B) × J, and is negative for electrons. Its mean is a third of its trace. The Hall density is 1/|eR|, from that mean, and counts the carriers only for a single round pocket. ρλ is the resistivity times an equal path, and its mean is that of the mean conductivity. The Hall mobility is the size of the mean R over the mean resistivity, so in an anisotropic metal it mixes directions. It's left out where the anisotropy is extreme, or puts it above the mobility for every choice of axes. The ballistic conductance is per area of the named plane. x lies along a, y in the plane of a and b, and z at right angles to both.", "tests": "Our tests, as shares of a Hall tensor's largest component (or of 0.5e-10 m³/C, if that is more), for assumed scattering: in the main method, finer meshes and sheets moved about 4,000 metals' tensors at 0 K by a median 0.3%, about one in 100 by over 10%, and the worst by 56%. Our own sum over the triangles stands in for the orbits where the usual sheets failed, where ρλ differs over tenfold between directions, or where the tensors at 0 and 295 K lie very far apart. In PBEsol, VASP with BoltzTraP2 repeated 131 cells of up to 8 atoms within a median 2.5% for equal paths and 5% for equal times, though a tenth were over about 20% off, and the worst 73%. The finer settings moved the mean transverse magnetoresistance at 100 T nm by a median 0.3% of itself and up to 20%, where it's over 0.001%. HSE06's k-mesh is twice as coarse as the others', and neither it nor the phonons' meshes were tested.", "lab_check": "Our Hall coefficients missed their lab check, which was fixed beforehand for equal paths. In 15 nonmagnetic compounds at room temperature, two of them silicides and none an aluminide, the main method's differed from the measured ones by a median 59%, with one sign wrong, and 5 of 14 elements' signs were wrong too. For equal times the compounds' differed by 57%, with no sign wrong. With the phonons' own scattering they differed by 39%, with no sign wrong, in the 14 that gave a value. Most of the measurements are of films or were read off figures, and three doubtful ones were left out. Other studies of three of our worst misses, which we looked for only afterwards, differ from those used by up to tenfold and lie nearer to ours, so these figures may overstate our errors up to twofold.", "series": ["Crystals in Fm-3m with 2 Ag, 1 In and 1 X in the primitive cell: Hall coefficients", "Crystals in Fm-3m with 1 In, 1 Sc and 2 X in the primitive cell: Hall coefficients"], "doubts": ["Some of these results are doubtful; see the notes after them."], "with_the_phonons'_scattering": {"method": "The linearised Boltzmann equation was solved at 295 K, at each functional's own 0 K lattice and without spin–orbit coupling, with harmonic phonons and their couplings from density-functional perturbation theory. It leaves out thermal expansion, anharmonicity, defects and all other scattering. The mean free path is ρλ over the resistivity, averaged over three axes.", "by_method": {"r²SCAN": {"Hall_coefficient_1e-10_m3_C": 0.648, "resistivity_uohm_cm": 19.6, "mean_free_path_nm": 7.84, "Hall_mobility_cm2_V_s": 3.3, "cell_lengths_A": [6.741, 6.741, 6.741]}, "PBEsol": {"Hall_coefficient_1e-10_m3_C": 0.999, "resistivity_uohm_cm": 19.4, "mean_free_path_nm": 7.57, "Hall_mobility_cm2_V_s": 5.1, "cell_lengths_A": [6.678, 6.678, 6.678]}, "RPBE": {"Hall_coefficient_1e-10_m3_C": 0.718, "resistivity_uohm_cm": 21.9, "mean_free_path_nm": 7.08, "Hall_mobility_cm2_V_s": 3.3, "cell_lengths_A": [6.885, 6.885, 6.885]}}, "the_resistivity's_lab_check": "This method missed its lab check. At room temperature the main method differed from the measured phonon-limited resistivities of 10 compounds by a factor of 1.6 on average (7 too low). Studies of one compound can differ by 70%. It differed from 16 less certain values, most of which include defects' resistance, by a factor of 1.9 on average (15 too low)."}, "Hall_coefficient_at_295_K_for_assumed_scattering_1e-10_m3_C": {"r²SCAN": {"equal_mean_free_paths": 0.986, "equal_relaxation_times": -0.332}, "PBEsol": {"equal_mean_free_paths": 1.47, "equal_relaxation_times": -0.086}, "LAK": {"equal_mean_free_paths": 0.177, "equal_relaxation_times": -0.8}, "HSE06": {"equal_mean_free_paths": 0.986, "equal_relaxation_times": -0.207}, "r²SCAN with spin–orbit coupling": {"equal_mean_free_paths": 0.805, "equal_relaxation_times": -0.461}}, "its_mean_for_equal_paths": {"sign": "All 5 methods with a value have it positive, though they share that assumption.", "range_across_methods_1e-10_m3_C": 1.29, "as_percent_of_their_mean_size": 150.0, "equal_times_give_the_opposite_sign_in": ["r²SCAN", "PBEsol", "LAK", "HSE06", "r²SCAN with spin–orbit coupling"]}, "by_band_in_r²SCAN_for_equal_paths": {"about": "The bands near the Fermi level, upwards in energy, but for those with next to no part. Two that a screw axis sticks together on a face of the zone count as one.", "bands": [{"percent_of_the_conductivity": 0.1, "part_of_the_mean_Hall_coefficient_1e-10_m3_C": 0.135}, {"percent_of_the_conductivity": 56.0, "part_of_the_mean_Hall_coefficient_1e-10_m3_C": 4.2}, {"percent_of_the_conductivity": 43.8, "part_of_the_mean_Hall_coefficient_1e-10_m3_C": -3.35}]}, "magnetoresistance": {"about": "The rise of the resistivity in a field, in % and to no finer than 0.001, for equal paths. It depends only on the field times the path. A mean is over fields and currents along x, y and z. These values have no lab check.", "transverse_mean": {"r²SCAN": {"100 T nm": 1.4, "1000 T nm": 49.0}, "PBEsol": {"100 T nm": 1.3, "1000 T nm": 48.0}, "LAK": {"100 T nm": 1.5, "1000 T nm": 51.0}, "HSE06": {"100 T nm": 1.4, "1000 T nm": 51.0}, "r²SCAN with spin–orbit coupling": {"100 T nm": 1.2, "1000 T nm": 48.0}}, "longitudinal_mean": {"r²SCAN": {"100 T nm": 0.83, "1000 T nm": 13.0}, "PBEsol": {"100 T nm": 0.73, "1000 T nm": 12.0}, "LAK": {"100 T nm": 0.95, "1000 T nm": 14.0}, "HSE06": {"100 T nm": 0.81, "1000 T nm": 12.0}, "r²SCAN with spin–orbit coupling": {"100 T nm": 0.66, "1000 T nm": 13.0}}}, "Fermi_surface": {"r²SCAN": {"rho_lambda_1e-16_ohm_m2": 15.4, "mean_speed_1e5_m_s": 6.81, "ballistic_conductance_1e15_S_m2": {"(001)": 0.47, "(110)": 0.477, "(111)": 0.51}}, "PBEsol": {"rho_lambda_1e-16_ohm_m2": 14.9, "mean_speed_1e5_m_s": 6.5, "ballistic_conductance_1e15_S_m2": {"(001)": 0.488, "(110)": 0.493, "(111)": 0.527}}, "LAK": {"rho_lambda_1e-16_ohm_m2": 16.7, "mean_speed_1e5_m_s": 6.66, "ballistic_conductance_1e15_S_m2": {"(001)": 0.431, "(110)": 0.441, "(111)": 0.47}}, "HSE06": {"rho_lambda_1e-16_ohm_m2": 16.1, "mean_speed_1e5_m_s": 7.7, "ballistic_conductance_1e15_S_m2": {"(001)": 0.447, "(110)": 0.456, "(111)": 0.487}}, "r²SCAN with spin–orbit coupling": {"rho_lambda_1e-16_ohm_m2": 15.6, "mean_speed_1e5_m_s": 6.79, "ballistic_conductance_1e15_S_m2": {"(001)": 0.464, "(110)": 0.471, "(111)": 0.504}}}, "at_0_K": {"Hall_coefficient_1e-10_m3_C": {"r²SCAN": {"equal_mean_free_paths": 0.544, "equal_relaxation_times": -0.3}}, "largest_change_of_a_component_with_finer_meshes_and_sheets_in_r²SCAN": {"equal_mean_free_paths": {"1e-10_m3_C": 0.008, "percent_of_the_largest_component": 1.5}, "equal_relaxation_times": {"1e-10_m3_C": 0.004, "percent_of_the_largest_component": 1.2}}}, "copper_calculated_likewise": {"Hall_coefficient_at_295_K_1e-10_m3_C": {"with_the_phonons'_scattering": {"r²SCAN": -0.399, "PBEsol": -0.389, "RPBE": -0.477}, "equal_mean_free_paths": {"r²SCAN": -0.357, "PBEsol": -0.358, "LAK": -0.35, "HSE06": -0.375}, "equal_relaxation_times": {"r²SCAN": -0.452, "PBEsol": -0.453, "LAK": -0.444, "HSE06": -0.472}}, "transverse_magnetoresistance_at_100_T_nm_percent": {"r²SCAN": 0.027, "PBEsol": 0.027, "LAK": 0.027, "HSE06": 0.028}}, "structure_in_r²SCAN": {"conventional_cell": {"lengths_A": [6.7405, 6.7405, 6.7405], "angles_deg": [90.0, 90.0, 90.0]}, "primitive_vectors_A": [[0.0, 3.3703, 3.3703], [3.3703, 0.0, 3.3703], [3.3703, 3.3703, 0.0]], "fractional_sites": [["Sc", 0.0, 0.0, 0.0], ["Ag", 0.25, 0.25, 0.25], ["Ag", 0.75, 0.75, 0.75], ["In", 0.5, 0.5, 0.5]]}, "notes_on_the_results": {"doubts": ["The mean Hall coefficient's sign depends on the scattering: r²SCAN's for equal paths is the opposite of that for equal times, and so may be wrong.", "In r²SCAN its bands' parts of the mean Hall coefficient for equal paths nearly cancel, so unequal scattering could change even its sign."]}, "run_times": ["r²SCAN relaxation of the crystal, with a search for lower electronic states, in our DFT code (4 atoms): 101 s on 32 vCPUs (Intel Xeon).", "r²SCAN Fermi sheets at 295 K, with their orbits in a magnetic field, in our DFT code (4 atoms): 543 s on 16 vCPUs (AMD EPYC 9755).", "r²SCAN Fermi sheets at 0 K, with their orbits in a magnetic field, in our DFT code, 2 runs (4 atoms): 19 to 70 s each on 16 vCPUs (AMD EPYC, AMD EPYC 9755).", "PBEsol Fermi sheets at 295 K, with their orbits in a magnetic field, in our DFT code (4 atoms): 459 s on 16 vCPUs (AMD EPYC 9755).", "LAK Fermi sheets at 295 K, with their orbits in a magnetic field, in our DFT code (4 atoms): 290 s on 16 vCPUs (AMD EPYC 9755).", "HSE06 Fermi sheets at 295 K, with their orbits in a magnetic field, in our DFT code (4 atoms): 383 s on 16 vCPUs (AMD EPYC 9755).", "r²SCAN with spin–orbit coupling Fermi sheets at 295 K, with their orbits in a magnetic field, in our DFT code (4 atoms): 158 s on 16 vCPUs (Intel Xeon).", "r²SCAN phonons and their Hall coefficient, in our DFT code (4 atoms): 473 s on 32 vCPUs (AMD EPYC).", "PBEsol relaxation of the crystal, with a search for lower electronic states, in our DFT code (4 atoms): 36 s on 32 vCPUs (AMD EPYC).", "PBEsol phonons and their Hall coefficient, in our DFT code (4 atoms): 868 s on 32 vCPUs (AMD EPYC 9755).", "RPBE relaxation of the crystal, with a search for lower electronic states, in our DFT code (4 atoms): 16 s on 32 vCPUs (AMD EPYC).", "RPBE phonons and their Hall coefficient, in our DFT code (4 atoms): 1,009 s on 32 vCPUs (Intel Xeon)."]}